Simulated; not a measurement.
{"formula": "Sc5MgPt6", "space_group": "Immm", "property": "electric field gradients and quadrupole couplings", "method": {"name": "r²SCAN", "program": "dft", "known_error": "These runs use's own PAW data, which differ from the ground state's."}, "notes": ["The gradients are for atoms at rest. Vzz is the tensor's principal value of largest size. A coupling is the size of eQVzz/h, for the isotope's tabulated quadrupole moment Q (Stone, IAEA, INDC(NDS)-0833, 2021). A site's number counts its element's sites in the structure's order.", "Spin–orbit coupling is left out, which can move the gradients at and beside Pt. In our tests it moved some heavy elements' by next to nothing, and Bi's in Bi₂Se₃ by over half."], "caution": "Some of these results are doubtful; see the notes after them.", "structure": {"cell": {"a": 4.627, "b": 6.506, "c": 13.881}, "sites": [["Sc", "2a", 0, 0, 0], ["Sc", "4i", 0, 0, 0.3385], ["Sc", "4j", 0.5, 0, 0.1671], ["Mg", "2d", 0.5, 0, 0.5], ["Pt", "4h", 0, 0.2579, 0.5], ["Pt", "8l", 0, 0.2465, 0.1701]], "relaxed_in": "r²SCAN", "starting_structure": "a calculated one from the Alexandria database"}, "values": {"sites": {"Sc1": {"Vzz_1e21_V_per_m2": -1.32, "asymmetry": 0.14, "isotope": "45Sc", "quadrupole_coupling_size_MHz": 7.01, "highest_NQR_line_MHz": 1.5}, "Sc2": {"Vzz_1e21_V_per_m2": 0.51, "asymmetry": 0.49, "isotope": "45Sc", "quadrupole_coupling_size_MHz": 2.69, "highest_NQR_line_MHz": 0.562}, "Sc3": {"Vzz_1e21_V_per_m2": -0.12, "asymmetry": 0.13, "isotope": "45Sc", "quadrupole_coupling_size_MHz": 0.616, "highest_NQR_line_MHz": 0.132}, "Mg": {"Vzz_1e21_V_per_m2": -0.16, "asymmetry": 0.16, "isotope": "25Mg", "quadrupole_coupling_size_MHz": 0.778, "highest_NQR_line_MHz": 0.232}, "Pt1": {"Vzz_1e21_V_per_m2": 5.99, "asymmetry": 0.13, "Vzz_axis": "along c"}, "Pt2": {"Vzz_1e21_V_per_m2": -2.5, "asymmetry": 0.06, "Vzz_axis": "along its bonds to Mg and Sc"}}}, "ground_state": {"method": "r²SCAN", "program": "dft", "energy_above_hull_meV_per_atom": 7, "magnetic_order": "none"}, "notes_on_the_results": {"notes": ["At Pt1, a coarser mesh of k-points changes the gradient by 6%.", "At Pt2, a coarser mesh of k-points changes the gradient by 8%.", "By Löwdin's projections in the DFT code, Pt1's d orbitals hold 9.12 electrons, and dxy + dx²−y² − (dxz + dyz)/2 − dz² is +0.04, with z along the axis of Vzz; Pt2's d orbitals hold 9.08 electrons, and dxy + dx²−y² − (dxz + dyz)/2 − dz² is −0.04, with z along the axis of Vzz. These counts move charge from anions to cations, so they compare only between sites with like neighbours, and to about 0.03 electron. A positive imbalance makes Vzz more positive, but uneven p orbitals, which aren't counted, often outweigh it.", "The gradient at Pt1 and Pt2 is what is left of large parts that cancel.", "At Sc1, Sc2, Sc3 and Mg, a coarser mesh of k-points may change the gradient by up to a quarter, or by 0.04 × 10²¹ V/m² where it is small.", "We haven't compared a gradient at Pt1 and Pt2 with measurement, so the known error doesn't cover it."]}, "run_times": {"this_property": ["r²SCAN single point with electric field gradients (12 atoms, 960 k-points): 2.6 min on 4 vCPUs (Intel Xeon).", "r²SCAN single point with electric field gradients on a coarser k-mesh as a check (12 atoms, 480 k-points): 60 s on 4 vCPUs (Intel Xeon).", "r²SCAN single point (12 atoms, 432 k-points): 13 s on 16 vCPUs (AMD EPYC).", "Together these used 18 vCPU-minutes."]}}